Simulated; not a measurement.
{"formula": "Te17Se12", "space_group": "P1", "property": "Bader charges", "method": {"name": "r²SCAN+rVV10, with Bader's analysis of the density", "program": "our DFT code", "known_error": "In our tests on over 100 crystals, our DFT code's and VASP's mean charges of an element differed by 0.01 e in the median, and by about 0.3 e at most, in perchlorates, where our DFT code's match a calculation with all the electrons."}, "notes": ["Sites are numbered by element in the order of the structure's list, and are given only where an element's atoms differ by 0.05 e or more.", "A Bader charge is not an oxidation state: in a salt it's usually smaller, and in an alloy it also counts how the atoms share the space.", "Our own script averages the atoms' charges, and gives any maximum of the density on a bond between two like atoms of a non-metal or metalloid to those atoms.", "The values leave out spin–orbit coupling.", "The remaining notes are on the crystal's structure and ground state.", "Without spin–orbit coupling, a narrow gap in r²SCAN+rVV10 of a compound of Sb, Te, Hg or Tl can be too wide as well as too narrow."], "caution": "The crystal's structure or ground state is in some doubt; see the notes after the results.", "values": {"mean_charges_e": {"Te": 0.23, "Se": -0.32}, "charges_of_unlike_sites_e": {"Te1": 0.34, "Te2": 0.45, "Te3": 0.28, "Te4": 0.04, "Te5": 0.24, "Te6": 0.37, "Te7": 0.12, "Te8": 0.1, "Te9": 0.49, "Te10": 0.29, "Te11": 0.46, "Te12": 0.21, "Te13": 0.1, "Te14": 0.04, "Te15": 0.02, "Te16": 0.18, "Te17": 0.15, "Se1": -0.37, "Se2": -0.41, "Se3": -0.22, "Se4": -0.44, "Se5": -0.37, "Se6": -0.22, "Se7": -0.4, "Se8": -0.38, "Se9": -0.31, "Se10": -0.18, "Se11": -0.38, "Se12": -0.19}, "mean_basin_volumes_Å3": {"Te": 36.3, "Se": 31.8}}, "structure": {"cell": {"a": 10.104, "b": 11.269, "c": 11.452, "alpha": 120.46, "beta": 97.65, "gamma": 107.41}, "sites": [["Te", "1a", 0, 0, 0], ["Te", "1a", -0.0047, 0.153, 0.4263], ["Te", "1a", 0.1257, 0.4311, 0.9734], ["Te", "1a", 0.1343, 0.7066, 0.5882], ["Te", "1a", 0.1198, 0.6983, 0.3438], ["Te", "1a", 0.2851, 1.0415, 0.3173], ["Te", "1a", 0.4146, 0.7624, 0.7158], ["Te", "1a", 0.3846, 0.4607, 0.3179], ["Te", "1a", 0.3763, 0.7765, 0.0582], ["Te", "1a", 0.4329, 0.4399, 0.0771], ["Te", "1a", 0.5309, 0.11, 0.9454], ["Te", "1a", 0.5588, 0.6309, 0.9238], ["Te", "1a", 0.5396, 1.0219, 0.6021], ["Te", "1a", 0.6796, 0.5469, 0.4618], ["Te", "1a", 0.6354, 0.2024, 0.509], ["Te", "1a", 0.7936, 0.4969, 0.7742], ["Te", "1a", 0.8077, 1.0284, 0.7023], ["Se", "1a", 0.0603, 0.3884, 0.162], ["Se", "1a", 0.0472, 0.8376, 0.0765], ["Se", "1a", 0.1651, 0.3909, 0.6632], ["Se", "1a", 0.1956, 1.0134, 0.5025], ["Se", "1a", 0.3015, 0.1434, 0.8802], ["Se", "1a", 0.3989, 0.4751, 0.6296], ["Se", "1a", 0.4883, 1.0718, 0.1423], ["Se", "1a", 0.5879, 0.7943, 0.2229], ["Se", "1a", 0.8163, 0.7974, 0.4898], ["Se", "1a", 0.7865, 1.033, 0.0893], ["Se", "1a", 0.8504, 0.424, 0.9423], ["Se", "1a", 0.897, 0.2784, 0.315]], "relaxed_in": "r²SCAN+rVV10", "starting_structure": "a calculated one from the Alexandria database"}, "ground_state": {"method": "r²SCAN+rVV10", "program": "our DFT code", "energy_above_hull_meV_per_atom": 124, "magnetic_order": "none"}, "notes_on_the_results": {"notes": ["The remaining notes are on the crystal's structure and ground state.", "The crystal's relaxation moved far from the starting structure."]}, "run_times": {"this_property": ["Our DFT code, r²SCAN+rVV10 single point with Bader charges (29 atoms, 48 k-points): 1.8 min on 16 vCPUs (AMD EPYC)."]}}